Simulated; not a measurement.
{"formula": "ZrNbMo", "space_group": "I4mm", "property": "optical response and colour of a metal", "method": {"name": "r²SCAN", "program": "dft", "known_error": "In our tests on 21 metals, its reflectance near 633 nm missed the measured one by 4 percentage points in the median, but by 19 to 28 in copper, TiN and AuAl₂, and in an earlier test by 38 in VN."}, "notes": ["The spectrum is that of independent particles, without local fields or spin–orbit coupling. The free electrons' damping isn't calculated, but taken as 0.1 eV. The transitions between bands are smeared by 0.1 eV, and their lifetimes, which would smooth peaks and dips, are left out.", "A reflectance is a flat surface's at normal incidence, and the colour is that of its mirror reflection in daylight. They and ε are means over polarisations. The film is free-standing and has that mean ε, and the sunlight is AM1.5G. The sphere is far smaller than the wavelength, and a value for a range is a mean over photon energy.", "The lowest plasmon is taken as the first energy at which ε₁ rises through zero with an ε₂ under 2, or under 5 if that zero is sharp. The strongest peak of energy loss can lie far higher. Over 8 eV ε₁ often grazes zero, so the plasmon can be many eV wide, and another zero could have counted. Its energy hasn't been tested against measurement."], "caution": "The crystal's structure or ground state is in some doubt; see the notes after the results.", "values": {"unscreened_plasma_energy_of_free_electrons_eV": 5.13, "least_unscreened_plasma_energy_over_polarisations_eV": 4.06, "polarisation_of_plasmon_and_onset": "across c", "lowest_plasmon_eV": 10.28, "interband_onset_eV": null, "reflectance_percent": {"450 nm": 59, "550 nm": 61, "633 nm": 61, "650 nm": 61}, "permittivity_at_633_nm": {"ε1": 1.3, "ε2": 34}, "interband_ε2": {"0.5 eV": 132, "0.75 eV": 55, "1 eV": 33, "1.25 eV": 23, "1.5 eV": 21, "2 eV": 33, "3 eV": 19, "5 eV": 15}, "colour_CIELAB": {"L*": 82, "a*": 0, "b*": 2, "C*": 2}, "sunlight_absorbed_by_an_opaque_piece_percent": 36, "daylight_through_a_10_nm_film_percent": 14, "width_of_hyperbolic_range_eV": 0.0, "absorption_of_a_small_sphere_in_water_um2_per_um3": {"400 to 700 nm": 10, "700 to 1350 nm": 4.8}, "mean_interband_ε2_from_800_to_2500_nm": 43}, "structure": {"cell": {"a": 3.297, "c": 10.287}, "sites": [["Zr", "2a", 0, 0, 0], ["Nb", "2a", 0, 0, 0.3081], ["Mo", "2a", 0, 0, 0.6717]], "relaxed_in": "r²SCAN", "starting_structure": "a calculated one from the Alexandria database"}, "ground_state": {"method": "r²SCAN", "program": "dft", "energy_above_hull_meV_per_atom": 67, "magnetic_order": "none"}, "notes_on_the_results": {"notes": ["The free electrons' plasma energy is 5.13 eV (5.6 across c and 4.1 along c). The plasmon is given for light polarised across c, where the crystal conducts best. That polarisation's ε₁ first rises through zero at 1.39 eV, but with an ε₂ of 22 that is too damped to count as a plasmon. The lowest zero that is sharp, or has little loss, is the plasmon at 10.28 eV.", "Up to 8 eV, the mean ε₂ of the transitions between bands has a local peak of 35 at 1.9 eV. For light polarised across c, the ε₂ of the transitions between bands is already over 1 at 0.3 eV, the lowest energy that is looked at, so no onset is given. A clear window, in which it stays under 1 just above the plasmon, is looked for only where the plasmon lies under 5 eV.", "At 633 nm, depending on the polarisation, it reflects 62% across c and 60% along c, a contrast of 2 points.", "Between 0.5 and 5 eV, a small sphere of it in water absorbs with its most prominent peak at 1.47 eV, where its cross-section for each volume is 6.9 μm² per μm³ and ε is −2.7 + 19i for the polarisation that absorbs most. By 5 eV that cross-section has risen further, to 30. The sphere's plasmon needs ε₁ near −3.5 and a small ε₂.", "From 3.43 eV to 3.92 eV, ε₁ is negative for one polarisation and positive for another, and that is the widest of several such stretches. But to count as hyperbolic it has to be larger in size than ε₂ in both, and no such range is 0.05 eV wide. Within that stretch it comes nearest at 3.56 eV, where ε is −1.4 + 19i across c and 1.3 + 17i along c.", "The remaining notes are on the crystal's structure and ground state.", "Another structure of this formula, one built by analogy with a form of ZrVMo, in space group Imma, lies 51 meV per atom below the crystal."]}, "run_times": {"this_property": ["r²SCAN single point with independent-particle optics (3 atoms, 1,125 k-points, 54 bands, k·p interpolation between the k-points): 34 s on 4 vCPUs (AMD EPYC)."]}}